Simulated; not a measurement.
{"formula": "SrSiO3", "space_group": "P2_1/c", "property": "infrared spectrum", "method": {"name": "r²SCAN, from the harmonic vibrations at Γ and the Born charges", "program": "dft", "known_error": "In our tests of r²SCAN on 200 measured infrared and Raman lines of 41 crystals, half of the frequencies were within 1.6% and nine in ten within 7%, soft ones worst, but no intensity was compared with a measurement."}, "notes": ["By symmetry, the optical modes are 30Ag + 30Bg, seen in Raman spectra alone; and 29Au + 28Bu, seen in infrared spectra alone.", "Only a few kinds of bond are examined in naming a mode's motion, so it may also stretch others.", "The lines are at their harmonic, transverse frequencies. Stability away from Γ wasn't calculated. Intensities are areas, averaged over directions and for a mole of the formula as it's written. A relative one has the largest as 100, and is null where symmetry forbids the line. Brackets give the direction of the field that is absorbed. Only the main shares of the kinetic energy are given.", "The remaining notes are on the crystal's structure and ground state.", "The measured crystal that matches it was made under high pressure, and may be only metastable at normal pressure.", "A real form can lie above another if it is made at high pressure or temperature. DFT can also misrank two forms, as r²SCAN puts rutile above anatase, and hcp Co above bcc.", "The gap in r²SCAN is typically 20 to 30% too narrow, by our tests."], "caution": "Some of these results are doubtful; see the notes after them.", "values": {"infrared_active_lines": 57, "strongest_line_cm-1": 897, "its_intensity_km_per_mol": 524, "total_intensity_km_per_mol": 3183, "highest_polar_longitudinal_frequency_cm-1": 1096, "lines": [{"frequency_cm-1": 56, "symmetry": "Bu (⊥ b)", "relative_intensity": 0, "raman_active": false, "kinetic_energy": "Sr 59%, O 26%"}, {"frequency_cm-1": 64, "symmetry": "Bg", "relative_intensity": null, "raman_active": true, "kinetic_energy": "Sr 64%, O 26%"}, {"frequency_cm-1": 73, "symmetry": "Ag", "relative_intensity": null, "raman_active": true, "kinetic_energy": "Sr 56%, O 37%"}, {"frequency_cm-1": 73, "symmetry": "Au (∥ b)", "relative_intensity": 0, "raman_active": false, "kinetic_energy": "Sr 69%, O 24%"}, {"frequency_cm-1": 82, "symmetry": "Bg", "relative_intensity": null, "raman_active": true, "kinetic_energy": "Sr 83%"}, {"frequency_cm-1": 87, "symmetry": "Ag", "relative_intensity": null, "raman_active": true, "kinetic_energy": "Sr 87%"}, {"frequency_cm-1": 94, "symmetry": "Bu (⊥ b)", "relative_intensity": 0, "raman_active": false, "kinetic_energy": "Sr 88%"}, {"frequency_cm-1": 97, "symmetry": "Au (∥ b)", "relative_intensity": 0, "raman_active": false, "kinetic_energy": "Sr 81%, O 17%"}, {"frequency_cm-1": 101, "symmetry": "Ag", "relative_intensity": null, "raman_active": true, "kinetic_energy": "Sr 57%, O 35%"}, {"frequency_cm-1": 101, "symmetry": "Bg", "relative_intensity": null, "raman_active": true, "kinetic_energy": "Sr 84%"}, {"frequency_cm-1": 102, "symmetry": "Ag", "relative_intensity": null, "raman_active": true, "kinetic_energy": "Sr 68%, O 29%"}, {"frequency_cm-1": 110, "symmetry": "Au (∥ b)", "relative_intensity": 0, "raman_active": false, "kinetic_energy": "Sr 87%"}, {"frequency_cm-1": 114, "symmetry": "Bg", "relative_intensity": null, "raman_active": true, "kinetic_energy": "Sr 57%, O 34%"}, {"frequency_cm-1": 116, "symmetry": "Au (∥ b)", "relative_intensity": 3, "raman_active": false, "kinetic_energy": "Sr 45%, O 40%"}, {"frequency_cm-1": 118, "symmetry": "Bu (⊥ b)", "relative_intensity": 4, "raman_active": false, "kinetic_energy": "Sr 87%"}, {"frequency_cm-1": 123, "symmetry": "Ag", "relative_intensity": null, "raman_active": true, "kinetic_energy": "Sr 81%, O 15%"}, {"frequency_cm-1": 131, "symmetry": "Au (∥ b)", "relative_intensity": 13, "raman_active": false, "kinetic_energy": "O 48%, Sr 36%, Si 16%"}, {"frequency_cm-1": 132, "symmetry": "Bg", "relative_intensity": null, "raman_active": true, "kinetic_energy": "O 55%, Sr 42%"}, {"frequency_cm-1": 139, "symmetry": "Ag", "relative_intensity": null, "raman_active": true, "kinetic_energy": "O 51%, Sr 40%"}, {"frequency_cm-1": 145, "symmetry": "Ag", "relative_intensity": null, "raman_active": true, "kinetic_energy": "O 54%, Sr 36%"}, {"frequency_cm-1": 146, "symmetry": "Au (∥ b)", "relative_intensity": 0, "raman_active": false, "kinetic_energy": "Sr 61%, O 27%"}, {"frequency_cm-1": 148, "symmetry": "Bg", "relative_intensity": null, "raman_active": true, "kinetic_energy": "Sr 63%, O 30%"}, {"frequency_cm-1": 149, "symmetry": "Bu (⊥ b)", "relative_intensity": 14, "raman_active": false, "kinetic_energy": "O 43%, Sr 43%"}, {"frequency_cm-1": 162, "symmetry": "Bu (⊥ b)", "relative_intensity": 5, "raman_active": false, "kinetic_energy": "O 43%, Sr 38%, Si 19%"}, {"frequency_cm-1": 165, "symmetry": "Ag", "relative_intensity": null, "raman_active": true, "kinetic_energy": "Sr 75%, O 16%"}, {"frequency_cm-1": 166, "symmetry": "Bu (⊥ b)", "relative_intensity": 7, "raman_active": false, "kinetic_energy": "O 65%, Sr 27%"}, {"frequency_cm-1": 167, "symmetry": "Au (∥ b)", "relative_intensity": 0, "raman_active": false, "kinetic_energy": "O 70%, Sr 19%", "motion": "bends Si₄O₁₂ groups"}, {"frequency_cm-1": 172, "symmetry": "Bg", "relative_intensity": null, "raman_active": true, "kinetic_energy": "Sr 55%, O 39%"}, {"frequency_cm-1": 183, "symmetry": "Bg", "relative_intensity": null, "raman_active": true, "kinetic_energy": "O 42%, Sr 41%, Si 18%"}, {"frequency_cm-1": 184, "symmetry": "Au (∥ b)", "relative_intensity": 9, "raman_active": false, "kinetic_energy": "O 47%, Sr 30%, Si 23%", "motion": "shifts Si₄O₁₂ groups"}, {"frequency_cm-1": 184, "symmetry": "Bu (⊥ b)", "relative_intensity": 14, "raman_active": false, "kinetic_energy": "Sr 60%, O 30%"}, {"frequency_cm-1": 192, "symmetry": "Ag", "relative_intensity": null, "raman_active": true, "kinetic_energy": "O 50%, Sr 34%, Si 16%"}, {"frequency_cm-1": 192, "symmetry": "Bg", "relative_intensity": null, "raman_active": true, "kinetic_energy": "Sr 47%, O 43%"}, {"frequency_cm-1": 198, "symmetry": "Au (∥ b)", "relative_intensity": 0, "raman_active": false, "kinetic_energy": "Sr 70%, O 25%"}, {"frequency_cm-1": 200, "symmetry": "Bg", "relative_intensity": null, "raman_active": true, "kinetic_energy": "O 65%, Si 18%, Sr 16%", "motion": "turns Si₄O₁₂ groups"}, {"frequency_cm-1": 202, "symmetry": "Ag", "relative_intensity": null, "raman_active": true, "kinetic_energy": "O 75%"}, {"frequency_cm-1": 202, "symmetry": "Bu (⊥ b)", "relative_intensity": 3, "raman_active": false, "kinetic_energy": "O 51%, Sr 40%"}, {"frequency_cm-1": 206, "symmetry": "Ag", "relative_intensity": null, "raman_active": true, "kinetic_energy": "O 76%", "motion": "bends Si₄O₁₂ groups"}, {"frequency_cm-1": 213, "symmetry": "Au (∥ b)", "relative_intensity": 9, "raman_active": false, "kinetic_energy": "O 85%", "motion": "bends Si₄O₁₂ groups"}, {"frequency_cm-1": 215, "symmetry": "Bg", "relative_intensity": null, "raman_active": true, "kinetic_energy": "O 81%", "motion": "bends Si₄O₁₂ groups"}, {"frequency_cm-1": 218, "symmetry": "Bu (⊥ b)", "relative_intensity": 0, "raman_active": false, "kinetic_energy": "O 78%, Sr 17%", "motion": "bends Si₄O₁₂ groups"}, {"frequency_cm-1": 227, "symmetry": "Ag", "relative_intensity": null, "raman_active": true, "kinetic_energy": "O 72%, Si 21%", "motion": "bends Si₄O₁₂ groups"}, {"frequency_cm-1": 235, "symmetry": "Bg", "relative_intensity": null, "raman_active": true, "kinetic_energy": "O 57%, Si 32%", "motion": "bends Si₄O₁₂ groups"}, {"frequency_cm-1": 239, "symmetry": "Au (∥ b)", "relative_intensity": 2, "raman_active": false, "kinetic_energy": "O 65%, Sr 22%", "motion": "bends Si₄O₁₂ groups"}, {"frequency_cm-1": 240, "symmetry": "Bu (⊥ b)", "relative_intensity": 10, "raman_active": false, "kinetic_energy": "O 68%, Sr 19%", "motion": "bends Si₄O₁₂ groups"}, {"frequency_cm-1": 260, "symmetry": "Ag", "relative_intensity": null, "raman_active": true, "kinetic_energy": "O 60%, Sr 22%, Si 18%", "motion": "bends Si₄O₁₂ groups"}, {"frequency_cm-1": 264, "symmetry": "Bg", "relative_intensity": null, "raman_active": true, "kinetic_energy": "O 76%"}, {"frequency_cm-1": 277, "symmetry": "Au (∥ b)", "relative_intensity": 1, "raman_active": false, "kinetic_energy": "O 95%", "motion": "bends Si₄O₁₂ groups"}, {"frequency_cm-1": 280, "symmetry": "Bu (⊥ b)", "relative_intensity": 6, "raman_active": false, "kinetic_energy": "O 91%", "motion": "bends Si₄O₁₂ groups"}, {"frequency_cm-1": 292, "symmetry": "Au (∥ b)", "relative_intensity": 0, "raman_active": false, "kinetic_energy": "O 87%", "motion": "bends Si₄O₁₂ groups"}, {"frequency_cm-1": 295, "symmetry": "Ag", "relative_intensity": null, "raman_active": true, "kinetic_energy": "O 87%", "motion": "bends Si₄O₁₂ groups"}, {"frequency_cm-1": 298, "symmetry": "Bu (⊥ b)", "relative_intensity": 0, "raman_active": false, "kinetic_energy": "O 97%", "motion": "bends Si₄O₁₂ groups"}, {"frequency_cm-1": 310, "symmetry": "Au (∥ b)", "relative_intensity": 0, "raman_active": false, "kinetic_energy": "O 89%", "motion": "bends Si₄O₁₂ groups"}, {"frequency_cm-1": 312, "symmetry": "Bu (⊥ b)", "relative_intensity": 4, "raman_active": false, "kinetic_energy": "O 92%", "motion": "bends Si₄O₁₂ groups"}, {"frequency_cm-1": 312, "symmetry": "Ag", "relative_intensity": null, "raman_active": true, "kinetic_energy": "O 80%", "motion": "bends Si₄O₁₂ groups"}, {"frequency_cm-1": 315, "symmetry": "Bg", "relative_intensity": null, "raman_active": true, "kinetic_energy": "O 87%", "motion": "bends Si₄O₁₂ groups"}, {"frequency_cm-1": 332, "symmetry": "Bg", "relative_intensity": null, "raman_active": true, "kinetic_energy": "O 87%", "motion": "bends Si₄O₁₂ groups"}, {"frequency_cm-1": 348, "symmetry": "Au (∥ b)", "relative_intensity": 0, "raman_active": false, "kinetic_energy": "O 84%", "motion": "bends Si₄O₁₂ groups"}, {"frequency_cm-1": 351, "symmetry": "Ag", "relative_intensity": null, "raman_active": true, "kinetic_energy": "O 82%, Si 18%", "motion": "bends Si₄O₁₂ groups"}, {"frequency_cm-1": 355, "symmetry": "Au (∥ b)", "relative_intensity": 0, "raman_active": false, "kinetic_energy": "O 90%", "motion": "bends Si₄O₁₂ groups"}, {"frequency_cm-1": 357, "symmetry": "Bu (⊥ b)", "relative_intensity": 0, "raman_active": false, "kinetic_energy": "O 81%, Si 18%", "motion": "bends Si₄O₁₂ groups"}, {"frequency_cm-1": 358, "symmetry": "Ag", "relative_intensity": null, "raman_active": true, "kinetic_energy": "O 80%, Si 18%", "motion": "bends Si₄O₁₂ groups"}, {"frequency_cm-1": 359, "symmetry": "Bg", "relative_intensity": null, "raman_active": true, "kinetic_energy": "O 78%, Si 20%", "motion": "bends Si₄O₁₂ groups"}, {"frequency_cm-1": 376, "symmetry": "Bu (⊥ b)", "relative_intensity": 1, "raman_active": false, "kinetic_energy": "O 85%", "motion": "bends Si₄O₁₂ groups"}, {"frequency_cm-1": 377, "symmetry": "Bg", "relative_intensity": null, "raman_active": true, "kinetic_energy": "O 74%, Si 25%", "motion": "bends Si₄O₁₂ groups"}, {"frequency_cm-1": 394, "symmetry": "Bg", "relative_intensity": null, "raman_active": true, "kinetic_energy": "O 92%", "motion": "bends Si₄O₁₂ groups"}, {"frequency_cm-1": 394, "symmetry": "Ag", "relative_intensity": null, "raman_active": true, "kinetic_energy": "O 88%", "motion": "bends Si₄O₁₂ groups"}, {"frequency_cm-1": 412, "symmetry": "Au (∥ b)", "relative_intensity": 0, "raman_active": false, "kinetic_energy": "O 67%, Si 33%", "motion": "bends Si₄O₁₂ groups"}, {"frequency_cm-1": 413, "symmetry": "Bu (⊥ b)", "relative_intensity": 6, "raman_active": false, "kinetic_energy": "O 69%, Si 30%", "motion": "bends Si₄O₁₂ groups"}, {"frequency_cm-1": 433, "symmetry": "Bg", "relative_intensity": null, "raman_active": true, "kinetic_energy": "O 61%, Si 39%", "motion": "bends Si₄O₁₂ groups"}, {"frequency_cm-1": 441, "symmetry": "Ag", "relative_intensity": null, "raman_active": true, "kinetic_energy": "O 64%, Si 35%", "motion": "bends Si₄O₁₂ groups"}, {"frequency_cm-1": 450, "symmetry": "Au (∥ b)", "relative_intensity": 0, "raman_active": false, "kinetic_energy": "O 70%, Si 29%", "motion": "bends Si₄O₁₂ groups"}, {"frequency_cm-1": 451, "symmetry": "Bu (⊥ b)", "relative_intensity": 38, "raman_active": false, "kinetic_energy": "O 73%, Si 26%", "motion": "bends Si₄O₁₂ groups"}, {"frequency_cm-1": 453, "symmetry": "Ag", "relative_intensity": null, "raman_active": true, "kinetic_energy": "O 71%, Si 28%", "motion": "bends Si₄O₁₂ groups"}, {"frequency_cm-1": 462, "symmetry": "Bg", "relative_intensity": null, "raman_active": true, "kinetic_energy": "O 73%, Si 26%", "motion": "bends Si₄O₁₂ groups"}, {"frequency_cm-1": 477, "symmetry": "Au (∥ b)", "relative_intensity": 5, "raman_active": false, "kinetic_energy": "O 82%, Si 17%", "motion": "bends Si₄O₁₂ groups"}, {"frequency_cm-1": 481, "symmetry": "Bu (⊥ b)", "relative_intensity": 16, "raman_active": false, "kinetic_energy": "O 69%, Si 30%", "motion": "bends Si₄O₁₂ groups"}, {"frequency_cm-1": 500, "symmetry": "Bu (⊥ b)", "relative_intensity": 12, "raman_active": false, "kinetic_energy": "O 77%, Si 22%", "motion": "bends Si₄O₁₂ groups"}, {"frequency_cm-1": 506, "symmetry": "Ag", "relative_intensity": null, "raman_active": true, "kinetic_energy": "O 73%, Si 26%", "motion": "bends Si₄O₁₂ groups"}, {"frequency_cm-1": 506, "symmetry": "Au (∥ b)", "relative_intensity": 8, "raman_active": false, "kinetic_energy": "O 74%, Si 25%", "motion": "bends Si₄O₁₂ groups"}, {"frequency_cm-1": 509, "symmetry": "Bg", "relative_intensity": null, "raman_active": true, "kinetic_energy": "O 75%, Si 24%", "motion": "bends Si₄O₁₂ groups"}, {"frequency_cm-1": 515, "symmetry": "Bu (⊥ b)", "relative_intensity": 1, "raman_active": false, "kinetic_energy": "O 73%, Si 26%", "motion": "bends Si₄O₁₂ groups"}, {"frequency_cm-1": 521, "symmetry": "Au (∥ b)", "relative_intensity": 2, "raman_active": false, "kinetic_energy": "O 67%, Si 31%", "motion": "bends Si₄O₁₂ groups"}, {"frequency_cm-1": 558, "symmetry": "Bg", "relative_intensity": null, "raman_active": true, "kinetic_energy": "O 85%", "motion": "bends Si₄O₁₂ groups"}, {"frequency_cm-1": 559, "symmetry": "Ag", "relative_intensity": null, "raman_active": true, "kinetic_energy": "O 82%, Si 17%", "motion": "bends Si₄O₁₂ groups"}, {"frequency_cm-1": 609, "symmetry": "Ag", "relative_intensity": null, "raman_active": true, "kinetic_energy": "O 63%, Si 37%", "motion": "stretches Si–O symmetrically"}, {"frequency_cm-1": 616, "symmetry": "Bg", "relative_intensity": null, "raman_active": true, "kinetic_energy": "O 65%, Si 34%", "motion": "stretches Si–O symmetrically"}, {"frequency_cm-1": 640, "symmetry": "Bu (⊥ b)", "relative_intensity": 23, "raman_active": false, "kinetic_energy": "Si 52%, O 48%", "motion": "stretches Si–O"}, {"frequency_cm-1": 646, "symmetry": "Au (∥ b)", "relative_intensity": 2, "raman_active": false, "kinetic_energy": "Si 56%, O 44%", "motion": "stretches Si–O"}, {"frequency_cm-1": 684, "symmetry": "Bu (⊥ b)", "relative_intensity": 17, "raman_active": false, "kinetic_energy": "O 53%, Si 47%", "motion": "stretches Si–O"}, {"frequency_cm-1": 690, "symmetry": "Au (∥ b)", "relative_intensity": 4, "raman_active": false, "kinetic_energy": "O 57%, Si 42%", "motion": "stretches Si–O"}, {"frequency_cm-1": 735, "symmetry": "Ag", "relative_intensity": null, "raman_active": true, "kinetic_energy": "Si 71%, O 29%", "motion": "stretches Si–O"}, {"frequency_cm-1": 751, "symmetry": "Bg", "relative_intensity": null, "raman_active": true, "kinetic_energy": "Si 70%, O 30%", "motion": "stretches Si–O"}, {"frequency_cm-1": 874, "symmetry": "Bg", "relative_intensity": null, "raman_active": true, "kinetic_energy": "O 79%, Si 21%", "motion": "stretches Si–O antisymmetrically"}, {"frequency_cm-1": 877, "symmetry": "Ag", "relative_intensity": null, "raman_active": true, "kinetic_energy": "O 79%, Si 21%", "motion": "stretches Si–O antisymmetrically"}, {"frequency_cm-1": 897, "symmetry": "Bu (⊥ b)", "relative_intensity": 100, "raman_active": false, "kinetic_energy": "O 74%, Si 26%", "motion": "stretches Si–O"}, {"frequency_cm-1": 907, "symmetry": "Au (∥ b)", "relative_intensity": 2, "raman_active": false, "kinetic_energy": "O 72%, Si 28%", "motion": "stretches Si–O"}, {"frequency_cm-1": 908, "symmetry": "Ag", "relative_intensity": null, "raman_active": true, "kinetic_energy": "O 87%", "motion": "stretches Si–O"}, {"frequency_cm-1": 913, "symmetry": "Bg", "relative_intensity": null, "raman_active": true, "kinetic_energy": "O 88%", "motion": "stretches Si–O"}, {"frequency_cm-1": 938, "symmetry": "Au (∥ b)", "relative_intensity": 22, "raman_active": false, "kinetic_energy": "O 74%, Si 26%", "motion": "stretches Si–O"}, {"frequency_cm-1": 941, "symmetry": "Bu (⊥ b)", "relative_intensity": 20, "raman_active": false, "kinetic_energy": "O 69%, Si 31%", "motion": "stretches Si–O"}, {"frequency_cm-1": 960, "symmetry": "Au (∥ b)", "relative_intensity": 0, "raman_active": false, "kinetic_energy": "O 76%, Si 24%", "motion": "stretches Si–O"}, {"frequency_cm-1": 967, "symmetry": "Bu (⊥ b)", "relative_intensity": 4, "raman_active": false, "kinetic_energy": "O 74%, Si 26%", "motion": "stretches Si–O"}, {"frequency_cm-1": 981, "symmetry": "Ag", "relative_intensity": null, "raman_active": true, "kinetic_energy": "O 74%, Si 26%", "motion": "stretches Si–O"}, {"frequency_cm-1": 981, "symmetry": "Bg", "relative_intensity": null, "raman_active": true, "kinetic_energy": "O 79%, Si 21%", "motion": "stretches Si–O"}, {"frequency_cm-1": 986, "symmetry": "Bu (⊥ b)", "relative_intensity": 31, "raman_active": false, "kinetic_energy": "O 81%, Si 19%", "motion": "stretches Si–O"}, {"frequency_cm-1": 989, "symmetry": "Au (∥ b)", "relative_intensity": 95, "raman_active": false, "kinetic_energy": "O 68%, Si 32%", "motion": "stretches Si–O antisymmetrically"}, {"frequency_cm-1": 992, "symmetry": "Ag", "relative_intensity": null, "raman_active": true, "kinetic_energy": "O 68%, Si 32%", "motion": "stretches Si–O"}, {"frequency_cm-1": 996, "symmetry": "Bg", "relative_intensity": null, "raman_active": true, "kinetic_energy": "O 66%, Si 34%", "motion": "stretches Si–O"}, {"frequency_cm-1": 1011, "symmetry": "Ag", "relative_intensity": null, "raman_active": true, "kinetic_energy": "O 57%, Si 43%", "motion": "stretches Si–O antisymmetrically"}, {"frequency_cm-1": 1014, "symmetry": "Bg", "relative_intensity": null, "raman_active": true, "kinetic_energy": "O 53%, Si 47%", "motion": "stretches Si–O antisymmetrically"}, {"frequency_cm-1": 1014, "symmetry": "Au (∥ b)", "relative_intensity": 12, "raman_active": false, "kinetic_energy": "O 57%, Si 43%", "motion": "stretches Si–O antisymmetrically"}, {"frequency_cm-1": 1017, "symmetry": "Bu (⊥ b)", "relative_intensity": 21, "raman_active": false, "kinetic_energy": "O 53%, Si 47%", "motion": "stretches Si–O antisymmetrically"}, {"frequency_cm-1": 1027, "symmetry": "Bu (⊥ b)", "relative_intensity": 50, "raman_active": false, "kinetic_energy": "O 57%, Si 43%", "motion": "stretches Si–O antisymmetrically"}, {"frequency_cm-1": 1039, "symmetry": "Ag", "relative_intensity": null, "raman_active": true, "kinetic_energy": "O 54%, Si 46%", "motion": "stretches Si–O antisymmetrically"}, {"frequency_cm-1": 1068, "symmetry": "Au (∥ b)", "relative_intensity": 6, "raman_active": false, "kinetic_energy": "O 58%, Si 41%", "motion": "stretches Si–O antisymmetrically"}, {"frequency_cm-1": 1069, "symmetry": "Bg", "relative_intensity": null, "raman_active": true, "kinetic_energy": "O 56%, Si 44%", "motion": "stretches Si–O antisymmetrically"}]}, "structure": {"cell": {"a": 7.476, "b": 6.079, "c": 13.487, "beta": 117}, "sites": [["Sr", "4e", 0.2151, 0.0994, 0.1256], ["Sr", "4e", 0.2565, 0.5907, 0.3404], ["Si", "4e", 0.1586, 0.0881, 0.4081], ["Si", "4e", 0.4505, 0.6498, 0.1183], ["O", "4e", 0.0122, 0.6163, 0.8529], ["O", "4e", 0.0564, 0.176, 0.8997], ["O", "4e", 0.3072, 0.0898, 0.3441], ["O", "4e", 0.318, 0.0596, 0.5422], ["O", "4e", 0.3979, 0.629, 0.5471], ["O", "4e", 0.4333, 0.6737, 0.2312]], "relaxed_in": "r²SCAN", "starting_structure": "a measured one from the Crystallography Open Database"}, "ground_state": {"method": "r²SCAN", "program": "dft", "energy_above_hull_meV_per_atom": 26, "magnetic_order": "none"}, "notes_on_the_results": {"notes": ["The second strongest line, at 989 cm⁻¹, is 95% as strong as the strongest, so a small error could make them change places.", "The Born charges, as means over directions and each element's atoms, are 2.49 for Sr, 3.05 for Si and −1.84 for O. A line's dipole needn't follow from the mean Born charges, since their principal values run from −2.84 to −1.13 for O.", "The remaining notes are on the crystal's structure and ground state.", "The crystal lies 26 meV per atom above another structure of this formula, a measured one (COD 2006166) in space group C2/c."]}, "run_times": {"this_property": ["r²SCAN DFPT Γ-point phonons, permittivity and Born charges with their ground state (40 atoms, 18 k-points, further k-points of its own for the field's response): 2.2 min on 16 vCPUs (AMD EPYC)."]}}